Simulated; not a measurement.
{"formula": "LaYbO3", "space_group": "Pnma", "property": "refractive index and optical absorption", "method": {"name": "r²SCAN by independent particles, moved to HSE06's gap, without excitons, local fields, phonons or spin–orbit coupling", "program": "dft", "known_error": "We have no test on compounds of ytterbium, and in our tests on 54 other crystals with direct gaps over 1.2 eV, it missed the refractive index measured below the gap by 3% on average."}, "notes": ["Spin–orbit coupling, which is left out, splits a partly filled f shell, and may change the gap and this spectrum markedly.", "The onsets share the error of HSE06's gap. We have no test on such magnets, and in our tests on 44 magnetic insulators of 3d metals HSE06 missed the measured gap by 0.7 eV on average.", "The remaining notes are on the crystal's structure and ground state.", "r²SCAN binds trivalent Yb too weakly, by about 0.6 eV for each Yb atom beyond its usual error, and divalent YbCl₂ by 0.4, in our tests against measurement. It also puts Yb's filled 4f levels too high, which narrows the gap of a compound of divalent Yb or closes it.", "Beside the open 4f shell of trivalent Ce, Eu or Yb, the gap in r²SCAN usually opens at the 4f levels, and was 4 to 8 times too narrow in our tests on five oxides.", "With spin–orbit coupling a gap in r²SCAN is usually too narrow, so it needn't be nearer the real one than the gap without.", "r²SCAN can choose the wrong magnetic order, or give one to a crystal that really has none."], "caution": "Some of these results are doubtful; see the notes after them.", "structure": {"cell": {"a": 6.016, "b": 8.407, "c": 5.834}, "sites": [["La", "4c", 0.0491, 0.25, 0.4845], ["Yb", "4a", 0, 0, 0], ["O", "4c", 0.4452, 0.25, 0.6224], ["O", "8d", 0.1975, 0.5658, 0.6967]], "relaxed_in": "r²SCAN", "starting_structure": "a calculated one from the Materials Project"}, "values": {"refractive_index_at_long_wavelengths": 1.87, "electronic_permittivity": 3.5, "refractive_index_at_589_nm": 1.89, "refractive_index_at_589_nm_by_polarisation": {"along a": 1.9, "along b": 1.86, "along c": 1.91}, "birefringence_at_long_wavelengths": 0.041, "birefringence_at_589_nm": 0.043, "abbe_number": 66, "onset_of_direct_absorption_at_1_per_μm_eV": 5.18, "onset_above_band_gap_eV": 0.19, "onset_of_direct_absorption_at_10_per_μm_eV": 5.29, "direct_absorption_at_589_nm_per_μm": 0, "efficiency_of_an_ideal_solar_cell_0.5_μm_thick_by_direct_absorption_percent": 0.0}, "ground_state": {"method": "r²SCAN", "program": "dft", "energy_above_hull_meV_per_atom": 0, "magnetic_order": "ferromagnetic", "kind_of_order_is_decided_in_this_method": false}, "notes_on_the_results": {"notes": ["The shift to HSE06's gap, of 4.29 eV, is probably set by d or f levels. It would then be false for the other transitions, and this spectrum far from the real one.", "Every transition is moved up by 4.29 eV, which makes the least direct gap 5.01 eV, as in HSE06. The band gap in HSE06 is 4.99 eV, and without phonons nothing is absorbed between the two.", "The transition across r²SCAN's least direct gap, at Γ, is forbidden or nearly so: its Kane energy 2|p|²/m is under 0.01 eV. No transition at that point up to 3.0 eV higher has a mean Kane energy of 1 eV.", "The polarisations' onsets lie close together: their spread, from where one reaches 1 per μm to where all do, is 0.05 eV.", "Up to 12 eV, the mean ε₂, smoothed by 0.1 eV, has peaks of 1.0 at 5.4 eV, 0.57 at 6.3 eV and 0.47 at 7.7 eV.", "The shift exceeds the gap that it corrects, so the strength of the absorption near the edge is uncertain. Where that absorption is strong, the index is uncertain too, even at long wavelengths. In a magnet one shift for all transitions is crude, and those within an ion's own shell, which colour many such crystals, are missing. r²SCAN misplaces the f levels of La and Yb, so the transitions from or to them are unreliable.", "The remaining notes are on the crystal's structure and ground state.", "The magnetic order is undecided, since the lowest states are too close to rank with confidence.", "The gap depends on the order: in r²SCAN and on the same k-points, another state, with opposed spins and no net moment, has a gap that is 0.10 eV wider."]}, "run_times": {"this_property": ["HSE06 single point with band energies (20 atoms, 24 k-points, bands at 6 k-points, spin-polarised): 11 min on 16 vCPUs (AMD EPYC).", "r²SCAN single point with independent-particle optics, 2 runs (20 atoms, 144 k-points, spin-polarised): 2.8 min (1 k-point for the optics, 95 empty bands) and 16 min (131 empty bands, k·p interpolation between the k-points) on 16 vCPUs (AMD EPYC).", "Together these used 8.0 vCPU-hours."]}}